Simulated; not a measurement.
{"formula": "KLi2Sc3S6", "space_group": "C2/m", "property": "band gap", "method": {"name": "HSE06, without phonons or spin–orbit coupling, but for the values that name the coupling", "program": "dft", "known_error": "In our tests on 150 semiconductors to which it gave 1 to 4 eV, HSE06 missed the measured gap by 0.3 eV on average, and was up to about 1 eV too narrow in ionic ones."}, "notes": ["Coordinates of k are in the reciprocal axes of the conventional cell."], "values": {"band_gap_eV": 2.68, "gap_type": "indirect", "valence_top_at": "Γ", "conduction_bottom_at": "zone-boundary point k = (1, 0, 0)", "least_direct_gap_eV": 2.87, "least_direct_gap_at": "Γ", "band_gap_with_spin_orbit_eV": 2.66}, "structure": {"cell": {"a": 17.397, "b": 3.751, "c": 7.831, "beta": 107.56}, "sites": [["K", "2a", 0, 0, 0], ["Li", "4i", 0.3172, 0, 0.6552], ["Sc", "2c", 0, 0, 0.5], ["Sc", "4i", 0.3307, 0, 0.1731], ["S", "4i", 0.1619, 0, 0.5859], ["S", "4i", 0.1778, 0, 0.069], ["S", "4i", 0.4861, 0, 0.2756]], "relaxed_in": "r²SCAN", "starting_structure": "a calculated one from the Alexandria database"}, "ground_state": {"method": "r²SCAN", "program": "dft", "energy_above_hull_meV_per_atom": 53, "band_gap_eV": 2.0, "magnetic_order": "none"}, "notes_on_the_results": {"notes": ["The gap with spin–orbit coupling is HSE06's, less the 0.02 eV that the coupling takes from the gap in r²SCAN on this structure."]}, "run_times": {"this_property": ["HSE06 single point with band energies (12 atoms, 36 k-points, bands at 3 k-points): 19 s on 16 vCPUs (Intel Xeon).", "r²SCAN+SOC single point with band energies (12 atoms, 36 k-points, with a search for the band edges over many further k-points): 7 s on 16 vCPUs (Intel Xeon).", "Together these used 6.9 vCPU-minutes.", "Of these, the runs added for a study of the band edges with spin–orbit coupling (methods run: r²SCAN+SOC) used 1.9 vCPU-minutes.", "A calculation may also rest on runs that weren't added for it."]}}